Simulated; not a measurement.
{"formula": "Li2SrZrO4", "space_group": "I-42m", "property": "spin–orbit splittings at the band edges", "method": {"name": "r²SCAN with spin–orbit coupling", "program": "dft", "known_error": "In our tests on 11 semiconductors with no atom heavier than tellurium, r²SCAN's split-off energies were typically 5% under the measured ones (in Carrier and Wei, arXiv:cond-mat/0403409), while its gaps are usually too narrow, and its spin splittings have had only one test against measurement (Sakano et al., arXiv:1205.3005)."}, "notes": ["The bands, and so the gap, were made self-consistent with spin–orbit coupling, with no atom moved.", "Coordinates of k are in the reciprocal axes of the conventional cell.", "The remaining notes are on the crystal's structure and ground state.", "The gap in r²SCAN is typically 20 to 30% too narrow, by our tests."], "values": {"r²SCAN_gap_without_the_coupling_eV": 5.13, "r²SCAN_gap_with_the_coupling_eV": 5.12, "valence_top_at": "near k = (0.13, 0.13, 1)", "conduction_bottom_at": "Γ", "valence_spin_splitting_meV": 9, "conduction_spin_splitting_meV": 0, "conduction_spin_splitting_coefficient_α_eV_Å": "under 0.05"}, "structure": {"cell": {"a": 5.437, "c": 6.869}, "sites": [["Li", "4d", 0, 0.5, 0.25], ["Sr", "2a", 0, 0, 0], ["Zr", "2b", 0, 0, 0.5], ["O", "8i", 0.2104, 0.2104, 0.334]], "relaxed_in": "r²SCAN", "starting_structure": "a calculated one from the Alexandria database"}, "ground_state": {"method": "r²SCAN", "program": "dft", "energy_above_hull_meV_per_atom": 76, "magnetic_order": "none"}, "notes_on_the_results": {"notes": ["Without the coupling, neither edge is a threefold level that lies clear of the other bands, so no split-off energy is given.", "Spins at the valence edge: the band's two branches lie 9.0 meV apart. The edge is a valley away from the k-points at which time reversal makes them meet, so it has no linear coefficient.", "Spins at the conduction edge: the band's two branches lie within 1 meV of each other. Near Γ they have no splitting that is linear in k, or one with a coefficient under 0.05 eV Å. The fit gives about 0.011, which is too small to be resolved here."]}, "run_times": {"this_property": ["r²SCAN+SOC single point with band energies (8 atoms, 5×5×5 k-mesh, with a search for the band edges over many further k-points): 12 s on 16 vCPUs (Intel Xeon)."]}}